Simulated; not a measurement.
{"formula": "Yb(CO3)(OH)", "space_group": "P2_12_12_1", "property": "relaxed structure and formation energy", "method": {"name": "r²SCAN", "program": "our DFT code", "known_error": "On oxides and halides in our tests, it missed measured formation enthalpies by 0.07 eV per atom and volumes by 1% on average. Its competing phases and elements may have used any of our builds. Put on one zero, their energies agreed within 0.13 meV per atom in nine of ten, but about one magnetic run in fifty ended in another state."}, "notes": ["The values with spin–orbit coupling rest on a further run, with no atom moved and the spins started along c. All the others leave it out. In our tests on six compounds, our DFT code and VASP differed by 0.01 eV per atom on average in the coupling's effect on the formation energy.", "The hull is built from a list of measured and predicted phases of these elements, in the same method. Most of those were relaxed by a learned potential and then loosely by DFT, which in a few left the potential's cell as it was.", "A label such as O1 counts that element's sites, in the structure's order.", "The formation energy is relative to fcc Yb, H₂ molecules, graphite and O₂ molecules.", "Our list of phases has no other structure of this formula, so none was compared.", "r²SCAN binds trivalent Yb too weakly, by about 0.6 eV for each Yb atom beyond its usual error, and divalent YbCl₂ by 0.4, in our tests against measurement. It also puts Yb's filled 4f levels too high, which narrows the gap of a compound of divalent Yb or closes it.", "Beside the open 4f shell of trivalent Ce, Eu or Yb, the gap in r²SCAN usually opens at the 4f levels, and was 4 to 8 times too narrow in our tests on five oxides.", "With spin–orbit coupling a gap in r²SCAN is usually too narrow, so it needn't be nearer the real one than the gap without.", "r²SCAN can choose the wrong magnetic order, or give one to a crystal that really has none."], "caution": "Some of these results are doubtful; see the notes after them.", "structure": {"cell": {"a": 4.74, "b": 6.899, "c": 8.535}, "sites": [["Yb", "4a", 0.0298, 0.1209, 0.3347], ["H", "4a", 0.1234, 0.2582, 0.0381], ["C", "4a", 0.0074, 0.046, 0.6656], ["O", "4a", -0.0044, 0.3015, 0.1195], ["O", "4a", 0.0393, 0.4439, 0.7127], ["O", "4a", 0.1919, 0.6178, 0.9176], ["O", "4a", 0.2364, 0.9293, 0.1207]], "relaxed_in": "r²SCAN", "before_relaxation": {"source": "a guess, made by putting other elements into another crystal's structure, and relaxing or resizing it with learned potentials", "space_group": "P2_12_12_1", "cell": {"a": 4.741, "b": 6.903, "c": 8.622}, "sites": [["Yb", "4a", 0.0277, 0.1282, 0.3308], ["H", "4a", 0.1451, 0.2712, 0.0399], ["C", "4a", 0.0127, 0.0449, 0.6623], ["O", "4a", 0.0091, 0.3097, 0.1185], ["O", "4a", 0.042, 0.4372, 0.7206], ["O", "4a", 0.1815, 0.6221, 0.9218], ["O", "4a", 0.2266, 0.9293, 0.124]]}}, "values": {"formation_energy_eV_per_atom": -2.152, "energy_above_hull_meV_per_atom": 0, "cohesive_energy_eV_per_atom": 5.49, "band_gap_eV": 0.89, "gap_is_direct": false, "least_direct_gap_eV": 0.91, "density_g_per_cm3": 5.95, "volume_Å3_per_atom": 9.97, "magnetic_order": "ferromagnetic", "kind_of_order_is_decided_in_this_method": false, "net_moment_μB_per_formula_unit": 1.0, "formation_energy_with_spin_orbit_eV_per_atom": -2.168, "band_gap_with_spin_orbit_eV": 0.72, "dimensions_of_bonding": 3, "is_polar": false, "nearest_neighbours_Å": {"H–O": 0.97, "C–O": 1.27, "Yb–O": 2.23}, "neighbours": {"Yb": "9 O at 2.23 to 2.70 Å [1 more O at 3.15 Å]", "H": "1 O at 0.97 Å, facing 1 O at 2.26 Å (O–H···O 167°)", "C": "3 O (1 at 1.27 and 2 at 1.28 Å)", "O1": "1 H at 0.97 Å and 2 Yb at 2.23 and 2.24 Å (Yb–O–Yb 114°)", "O2 and O3": "1 C at 1.27 to 1.28 Å and 2 Yb at 2.34 to 2.49 Å", "O4": "1 C at 1.28 Å and 3 Yb (1 at 2.46, 1 at 2.50 and 1 at 2.70 Å)"}, "shortest_distances_of_other_pairs_Å": {"Yb–C": 2.87, "Yb–Yb": 3.75}, "lowest_mixture_of_other_formulas": [{"formula": "Yb2O2(CO3)", "space_group": "Cmcm", "share_of_atoms": 0.571, "formation_energy_eV_per_atom": -2.774, "structure_is_by_analogy": true}, {"formula": "CO2", "space_group": "Pa-3", "share_of_atoms": 0.214, "formation_energy_eV_per_atom": -1.365, "structure_is_from": "the Materials Project"}, {"formula": "H2O", "space_group": "Cmc2_1", "share_of_atoms": 0.214, "formation_energy_eV_per_atom": -1.045, "structure_is_from": "the Materials Project"}], "energy_above_that_mixture_meV_per_atom": -51}, "notes_on_the_results": {"notes": ["DFT reaches this structure both by itself and after a learned potential has taken the relaxation's first steps. No distortion of lower symmetry was looked for, except any that an order of spins or orbitals brings, so the crystal may be unstable against one.", "Another state ties with parallel spins, which are shown by convention.", "The lowest orders that were compared lie within 1 meV per magnetic atom of each other, so in this method the crystal would order only below about 10 K, if at all, unless other pairs of spins couple more strongly.", "Through its 9 O, Yb shares edges with 4 Yb and 2 C, and corners with 4 Yb and 3 C. Through its 3 O, C shares edges with 2 Yb, and corners with 3 Yb.", "The magnetic order is undecided, since the lowest states are too close to rank with confidence.", "The gap depends on the order: in r²SCAN and on the same k-points, another state, with opposed spins and no net moment, has a gap that is 0.07 eV wider.", "The band gap is indirect, from a point near k = (0, 0.24, 0.1) to a point near k = (0.36, 0, 0). Both edges of the gap belong to the minority spin. The least direct gap within one spin lies at a point near k = (0, 0.25, 0). Here k is in the reciprocal axes of the conventional cell."]}, "run_times": {"relaxation_and_ground_state": ["The learned potential PET-MAD, first guess at the structure, which DFT may not use (28 atoms): 15 s on 4 vCPUs (Intel Xeon).", "Our DFT code, r²SCAN single point, 7 runs (28 atoms): from 28 s (54 k-points, light settings) to 68 s (36 k-points, spin-polarised) on 4 vCPUs (Intel Xeon), summing to 6.0 min.", "Our DFT code, r²SCAN single point, 16 runs (spin-polarised): from 11 s (56 atoms, 3×3×3 k-mesh, light settings) to 1.9 min (28 atoms, 144 k-points) on 16 vCPUs, summing to 11 min.", "Our DFT code, r²SCAN relaxation, 2 runs (28 atoms, spin-polarised): 28 s (36 k-points, 6 steps) and 60 s (60 k-points, 8 steps) on 16 vCPUs (Intel Xeon).", "Our DFT code, r²SCAN single point with band energies, 3 runs (28 atoms, spin-polarised): from 27 s (54 k-points, bands at 17 k-points) to 92 s (144 k-points, bands at 116 k-points) on 16 vCPUs, summing to 2.6 min.", "Our DFT code, r²SCAN+SOC single point with band energies, 2 runs (28 atoms, 54 k-points): 47 s (with a search for the band edges over many further k-points) and 69 s (bands at 17 k-points) on 16 vCPUs.", "Together these used 4.9 vCPU-hours."]}}